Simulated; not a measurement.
{"step": "RhCl(PF3)2* → RhCl(PF3)* + PF3*", "covered_by": "Al*, 18 in the cell, or 11.4 a nm²", "face": "Rh(111)", "about": "Part of a network of reactions for the thermal atomic layer deposition of Rh on itself. The slab was cut from the crystal at rev-vdW-DF2's lattice (a = 3.811 Å), and is 6.6 Å thick, with its lowest 50% of atoms held. In rev-vdW-DF2's tests of this slab with Cl, CO and an adatom, a finer k-mesh than the energies' moved an energy of adsorption by up to 0.01 eV (0.6%), a wider cell (where the site was the same) by 0.04 eV (2.1%), and more held layers by 0.06 eV (3.0%), where the percentages are of those energies' mean size. The clean slab has no moment in rev-vdW-DF2, but r²SCAN+rVV10 has a magnetic state that is 3 meV an atom lower, which isn't used.", "method": "Plane-wave PAW DFT in our DFT code. rev-vdW-DF2 made the structures and vibrations, from starts that learned potentials proposed, and r²SCAN+rVV10, optB88-vdW and RPBE are single points on those structures. optB88-vdW is close kin to rev-vdW-DF2, so their agreement shows little. RPBE has no dispersion, so it binds large fragments too weakly, to the slab and to each other. A star marks what is adsorbed. Energies are electronic, with no zero-point energy unless they say so. PET-MAD ran with D3 dispersion. The slab is Rh100, with its lowest 50 atoms held, in a cell of 1.57 nm² by 27.5 Å, with a dipole correction. Its k-mesh is 2×2 shifted for structures and 3×3 for energies, which are extrapolated from a Gaussian smearing of 0.2 eV. Each energy had a search for lower electronic states. rev-vdW-DF2's also tested for a magnet, and the other methods have spin only where it found one. In a bond or a structure the slab's atoms are marked (s) and the layer's (l), and z is from the slab's highest atom under the layer alone. Atoms count as bonded within 1.22 times the sum of their covalent radii plus 0.1 Å, and hollows of different stacking aren't told apart. Wavenumbers are with the slab held still, so by the reduced mass the stretch of a bond to one of its atoms is too low, by up to about half where that atom is much the lighter. The layer is held still too, so the stretch of a heavy atom's bond to one of its light atoms can be several times too low. The layer serves as the surface. Its atoms stay near their places in the lowest arrangement found in which all touch the slab, and none of the slab's moves by over about 1.8 Å. Each energy is taken against that layer alone. Whatever the equation names is added to the whole layer. Whether such a layer would form, or last at a process's temperature, isn't tested here. Each reactant and product is at its lowest found, in a cell of its own with the whole layer.", "the_layer_alone_in_rev-vdW-DF2": {"copies_by_their_bonds": {"Al to 3 Rh": 18}, "contacts_of_bonding_length_between_copies": {"Al–Al": 33}}, "search": "The learned potential PET-MAD began 18 scans and 40 guesses with the bonds half made, and refined the lowest. DFT tried 4 of its lowest paths, and a lower one may exist. Moves between sites are taken to be faster than the step.", "known_errors": ["Against 15 barriers of small molecules on Ru, Rh, Ir and NiAl, derived from measurements (three are those of functionals that match molecular beams, one of them RPBE), the mean absolute error was 0.41 eV (46% of the mean size) in rev-vdW-DF2, 0.50 (55%) in r²SCAN+rVV10, 0.35 (39%) in optB88-vdW and 0.16 (18%) in RPBE. On average rev-vdW-DF2 put the 7 from the gas 0.56 eV (77%) too low, the 5 splittings on the surface 0.29 eV (31%) too low and the 3 recombinations 0.28 eV (22%) too high. In rev-vdW-DF2, 29 differences between them of over 0.2 eV (0.87 on average) were 58% off, and 86% had the right sign. So rev-vdW-DF2 missed our pass mark (0.2 eV and 25%, with differences under 50% off and 85% right in sign). RPBE met it. Trends between faces are barely tested. No measured case had a halogen, a precursor or a large ligand, or was on Mo or a silicide.", "In all 26 whole reactions that were checked against tabulated enthalpies (of metal halides, carbonyls and RuO₄), all four methods put the way from the gaseous precursor to the film too far uphill, by a mean 1.6 to 1.9 eV a molecule (47% to 57% of the mean size). Their spread doesn't show this error, and how it's shared among the steps is unknown.", "That check is of clean faces. Among spectators only two values were checked, water's binding among O on Ru and CO's barrier to burning among O on Rh (with 0.44 of a layer, against the measured 0.5), and the mean absolute error was 0.18 eV (20% of the mean size) in rev-vdW-DF2, 0.33 (37%) in r²SCAN+rVV10, 0.18 (21%) in optB88-vdW and 0.27 (30%) in RPBE. These are too few for a pass.", "A lower arrangement may exist. A fragment that is no step's reactant has seldom had such a start.", "Of 161 random states and tops on covered faces, a search twice as long from another seed found one lower by over 0.1 eV for 29 (18%), by 1.12 eV at most, and only a higher one for 25. It found one for 1 of the 2 that had none.", "In 14 random cases with no spin in the narrower cells, VASP's r²SCAN+rVV10 gave the saddles' heights over their two ends within 0.008 eV of this program's on average (1.0% of their mean size), and 0.04 eV at worst."], "outcome": "The top is a saddle that was converged on DFT's forces, with a negative curvature along its mode. DFT relaxations from its two sides gave the structures before and after it. Those could stop at 0.05 eV/Å, so either may be a shelf and no true minimum.", "top_above_the_reactants_eV": {"covered": {"r²SCAN+rVV10": 1.17, "optB88-vdW": 1.12, "RPBE": 1.09}}, "top_above_the_free_molecule_eV": {"covered": {"rev-vdW-DF2": -3.39, "r²SCAN+rVV10": -3.66, "optB88-vdW": -3.49, "RPBE": -2.17, "range": "1.49 eV, 47% of their mean size (0.27 eV without RPBE)", "signs": "agree"}, "clean": {"rev-vdW-DF2": -3.2, "r²SCAN+rVV10": -3.67, "optB88-vdW": -3.27, "RPBE": -1.4}}, "rise_of_the_top_from_the_clean_face_eV": {"r²SCAN+rVV10": 0.01, "optB88-vdW": -0.23, "RPBE": -0.77, "signs": "too near zero to tell"}, "rates": {"about": "By transition-state theory, at kT/h over the highest in free energy of the top and the two sides, with no tunnelling, diffusion or count of equivalent paths. Where two fragments meet, a constant is per site, and is to be multiplied by both coverages. The adsorbate's atoms vibrate harmonically on a rigid slab, with imaginary modes and those under 50 cm⁻¹ raised to that, which understates the entropy of what is loosely bound. They leave out the layer's own vibrations and the entropy of its arrangements. The products apart have no energy here, so no rise to them is counted.", "°C": [200, 300, 400], "forward": {"rev-vdW-DF2_zero_point_change_to_the_top_eV": -0.03, "rev-vdW-DF2_prefactor_over_the_top_at_300_°C_per_s": "1.5e+13", "log10_rate_constant_per_s": {"rev-vdW-DF2": [1.7, 3.8, 5.2], "r²SCAN+rVV10": [1.0, 3.2, 4.7], "optB88-vdW": [1.6, 3.6, 5.1], "RPBE": [1.9, 3.9, 5.3], "range": [0.9, 0.7, 0.6], "range_without_RPBE": [0.7, 0.6, 0.5]}}, "from_the_gas": {"about": "Of an ideal gas that is trapped at every collision, and then either leaves or takes this step, on 15 sites a nm².", "collisions_per_site_and_s_at_10_Pa": [4600.0, 4100.0, 3800.0], "log10_chance_per_collision": {"rev-vdW-DF2": [0.0, 0.0, 0.0], "r²SCAN+rVV10": [0.0, 0.0, 0.0], "optB88-vdW": [0.0, 0.0, 0.0], "RPBE": [0.0, 0.0, 0.0], "range": [0.0, 0.0, 0.0], "range_without_RPBE": [0.0, 0.0, 0.0]}}}, "in_rev-vdW-DF2": {"apart": {"RhCl(PF3)2*": "Rh to 4 Al; Cl to 1 Al"}, "along_the_path": {"before": {"eV_against_the_top_on_the_structures_mesh": -0.9, "parting_Rh1–P4_Å": 2.21, "bonded": "Rh to 4 Al; Cl to 1 Al"}, "top": {"eV_against_the_top_on_the_structures_mesh": 0.0, "parting_Rh1–P4_Å": 2.86, "bonded": "Rh to 4 Al; Cl to 1 Al; P to 1 Al"}, "after": {"eV_against_the_top_on_the_structures_mesh": -0.16, "parting_Rh1–P4_Å": 3.88, "bonded": "Rh to 4 Al; Cl to 1 Al; P to 2 Al"}}, "at_the_top": {"bonds_to_the_slab_Å": {"Rh1–Al(l)": [2.4, 2.47, 2.61, 2.73], "Cl2–Al(l)": [2.24], "P4–Al(l)": [2.64]}, "own_bonds_Å": {"Rh1–Cl2": 2.65, "Rh1–P4": 2.86, "F3–P4": 1.58, "P4–F5": 1.58, "P4–F6": 1.6, "Rh1–P8": 2.2, "F7–P8": 1.59, "P8–F9": 1.58, "P8–F10": 1.58}, "bader_charge_e": -2.52, "bader_charges_e": {"Rh1": -1.45, "Cl2": -0.75, "F3": -0.79, "P4": 2.12, "F5": -0.8, "F6": -0.81, "F7": -0.82, "P8": 2.37, "F9": -0.79, "F10": -0.79}, "work_function_eV": {"the_layer_alone": 4.57, "with_it": 4.89}, "wavenumbers_cm-1": "84i 18 26 32 40 52 61 65 82 86 105 107 123 143 177 200 247 257 299 333 338 344 445 481 724 772 780 811 818 825", "structure_Å": "Rh1 0.00 0.00 3.39; Cl2 0.55 -2.48 4.15; F3 2.23 0.14 5.58; P4 2.42 1.16 4.39; F5 1.71 2.44 4.99; F6 3.91 1.59 4.79; F7 -2.75 1.39 4.59; P8 -1.37 0.68 4.97; F9 -1.97 -0.39 5.97; F10 -0.90 1.73 6.05; Al(l) 2.13 0.30 1.91; Al(l) -1.83 -0.62 1.85; Al(l) 0.67 -2.20 1.93; Al(l) -0.42 1.79 1.85"}}, "doubts": ["Some of these results are doubtful; see the notes after them."], "notes_on_the_results": {"doubts": ["RhCl(PF3)2* moves an atom of the slab or the layer by 1.25 Å, so it doesn't simply lie on the face as that was cut.", "In rev-vdW-DF2 1 of 4 starts of RhCl(PF3)2* didn't stay as they were. The lowest of those became Rh(PF3)2* + Cl*, 0.00 eV above the given state, which may be short-lived.", "On PET-MAD 82 of 112 starts of RhCl(PF3)2* broke up, so it may split as it lands. Its state is only the lowest that stayed whole.", "The top moves an atom of the slab or the layer by 1.2 Å, so it doesn't simply lie on the face as that was cut."]}, "run_times": ["a search for a fragment's layers with the learned potential PET-MAD (131 atoms): 1,475 s on 16 vCPUs (Intel Xeon).", "anneals by molecular dynamics, and relaxations with a learned potential, and not DFT (118 atoms): 59 s on one shared H100.", "relaxations with a learned potential, and not DFT (118 atoms): 1 s on one shared H100.", "rev-vdW-DF2 relaxation of a slab in our DFT code, 5 runs (118 atoms): 87 to 144 s each on 16 vCPUs (AMD EPYC, Intel Xeon).", "rev-vdW-DF2 single point on a slab in our DFT code, with a search for lower electronic states, 4 runs (118 to 128 atoms): 148 to 2,865 s each on 16 vCPUs (AMD EPYC, Intel Xeon).", "a search for a fragment's poses with the learned potential PET-MAD (128 atoms): 2,918 s on 16 vCPUs (AMD EPYC).", "a search for a step's saddles with the learned potential PET-MAD (128 atoms): 2,606 s on 16 vCPUs (Intel Xeon).", "rev-vdW-DF2 search for a saddle and its ends in our DFT code, with the learned potential PET-MAD choosing the steps (128 atoms): 5,708 s on 16 vCPUs (AMD EPYC).", "r²SCAN+rVV10 single point on a slab in our DFT code, with a search for lower electronic states, 2 runs (118 to 128 atoms): 591 to 740 s each on 16 vCPUs (Intel Xeon).", "optB88-vdW single point on a slab in our DFT code, with a search for lower electronic states, 2 runs (118 to 128 atoms): 115 to 299 s each on 16 vCPUs (AMD EPYC, Intel Xeon).", "RPBE single point on a slab in our DFT code, with a search for lower electronic states, 2 runs (118 to 128 atoms): 132 to 193 s each on 16 vCPUs (Intel Xeon).", "rev-vdW-DF2 force constants of an adsorbate by finite differences in our DFT code, 2 runs (128 atoms): 1,241 to 2,515 s each on 16 vCPUs (AMD EPYC, Intel Xeon)."]}